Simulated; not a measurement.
{"formula": "KAuBr2Cl2", "space_group": "C2/c", "property": "band gap", "method": {"name": "HSE06, without phonons or spin–orbit coupling, but for the values that name the coupling", "program": "dft", "known_error": "In our one test on a compound with trivalent Cu, Ag or Au, the mixed-valent AgO, HSE06's gap was a few tenths of an eV narrower than the measured one, though it often overstates other metals' gaps between d levels."}, "notes": ["HSE06's band edges were sought on its k-mesh, at points where the ground state's bands lie at or near their edges, and where its own levels pointed to a narrower gap. So a place that symmetry doesn't fix is usually taken from those bands, and is only rough.", "The change that spin–orbit coupling makes to the gap is from HSE06 made self-consistent with it.", "Coordinates of k are in the reciprocal axes of the conventional cell."], "values": {"band_gap_eV": 2.34, "gap_type": "indirect", "valence_top_at": "near k = (0.28, 0.37, 0.28)", "conduction_bottom_at": "zone-boundary point k = (1, 0, 0)", "least_direct_gap_eV": 2.44, "least_direct_gap_at": "near k = (0, 0.58, 0)", "band_gap_with_spin_orbit_eV": 2.33, "least_direct_gap_with_spin_orbit_eV": 2.44}, "structure": {"cell": {"a": 12.324, "b": 5.738, "c": 9.879, "beta": 102.29}, "sites": [["K", "4e", 0, 0.2254, 0.25], ["Au", "4c", 0.25, 0.25, 0], ["Br", "8f", 0.2341, 0.0786, 0.6544], ["Cl", "8f", 0.0594, 0.2611, 0.9325]], "relaxed_in": "r²SCAN+rVV10", "starting_structure": "a calculated one, made by putting other elements into a structure from the Materials Project or the Crystallography Open Database and relaxing it with the learned potential PET-OMat"}, "ground_state": {"method": "r²SCAN+rVV10", "program": "dft", "energy_above_hull_meV_per_atom": 0, "band_gap_eV": 1.59, "band_gap_with_spin_orbit_eV": 1.56, "magnetic_order": "none"}, "notes_on_the_results": {"notes": ["In hindsight, the test on AgO probably shows no error of HSE06's."]}, "run_times": {"this_property": ["HSE06 single point with band energies, 2 runs (12 atoms): 20 s (15 k-points, bands at 3 k-points) and 23 s (30 k-points, bands at 6 k-points) on 16 vCPUs (Intel Xeon).", "HSE06+SOC single point with band energies (12 atoms, 15 k-points, bands at 3 k-points): 2.1 min on 16 vCPUs (Intel Xeon).", "Together these used 46 vCPU-minutes."]}}